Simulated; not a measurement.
{"what": "The passage of one Nb atom through graphene with a six-atom hole (one ring) whose 6 rim atoms are replaced by N.", "series": ["Metals through graphene with a six-atom hole (one ring) whose 6 rim atoms are replaced by N (the metal changes)", "Nb through openings in graphene (the opening changes)"], "method": "Plane-wave PAW DFT in our DFT code, with a smooth cutoff about 510 eV, Gaussian smearing of 0.05 eV, a dipole correction and a search for lower electronic states at each minimum and top. Structures, and every value that names no other method, are from r²SCAN+rVV10 on a shifted 2×2 k-mesh, at its own lattice constant. The values of HSE06+rVV10, rev-vdW-DF2, RPBE are single points at those structures, and not their own minima or saddles. HSE06's rVV10 has our DFT code's own fitted damping. RPBE has no dispersion. Each value under energies includes the change that r²SCAN+rVV10 gave on a shifted 4×4 k-mesh. The periodic cell is neutral, with one guest, and the sheet free-standing, with no substrate, metal film or field. Energies are static, with no zero-point or thermal terms, and with collinear spin and no spin–orbit coupling.", "search": "The learned potential PET-MAD-S 1.6 proposed the structures: it dropped the atom on up to ten spots of each face (or of one, where they're alike) and put it at 16 random places in the sheet, all within 3.4 Å of the defect's middle. The minima and tops given here were then relaxed in r²SCAN+rVV10, with every atom free and the cell fixed, the tops by a climbing elastic band. The atom was also dropped into the widest channel in r²SCAN+rVV10 itself. The path is the lowest over all those hops, which may be joined through copies by symmetry. Hops that looked far lower than the highest weren't climbed. No path was tried on which the atom stays behind in place of one of the sheet's, so a lower route may exist.", "lab_check": "The barriers are unchecked, as we found no measured one for a metal's passage through a known opening. Against related measurements, mostly on supported sheets or bulk crystals, r²SCAN+rVV10 missed two of our marks. Taking a top under the free atom's energy plus 0.3 eV as passable, it gave 4 of 5 reported outcomes (3 of them inferred with DFT's help), but not the only one that was blocked, Au at bilayer silica. For K on graphene it gave a binding 46% (0.46 eV) stronger, and a height just over 7% lower, than those on graphite, against marks of 25% and 7%. It met our marks on 6 bond lengths in graphene's holes (1.2% off on average; 4 are EXAFS fits of N-doped carbon powders) and on adatoms' sites and magnetism (5 of 6 right, but not Co's site).", "known_errors": "The search can miss a lower path or minimum. A second one, with other random starts and twice the effort, moved 5 of 58 random cases' barriers by over 0.1 eV: one down by 0.4 eV (53%), and four up by 8 to 14%. Another learned potential led DFT to a barrier over 0.1 eV lower in 2 of 27 (by 4 to 5%), and to such a deeper minimum in 1 of 28 (by 7% of its binding). Cells about twice as large moved 10 barriers by 0.05 eV on average (1.5% of their mean, but 45% of the smallest), and their binding energies by up to 7%, though the cases that depend most on the k-mesh weren't among them. In 4 cases VASP, on the same structures, differed by up to 0.02 eV in the barrier (at most 8%) and up to 0.13 eV in the binding energy (29% of that one).", "definitions": "A minimum counts if the guest has pulled none of the sheet's atoms from its place and lies within 4.2 Å of the defect's axis, or else only where no other was found. A landing is the lowest such one that an atom dropped from that side relaxed into, which can lie within the sheet, or at which the proposed paths stopped at over 0.5 Å from the middle on that side, if the way from there has the same top. A barrier is the path's top over that landing, so it leaves out the energy to get away again afterwards. The binding energy is the free atom's and the empty sheet's, less that of the deepest minimum that counts, which needn't lie on the path. A height is over the sheet's middle plane, as that lies about the atom. The solid metal is bcc Nb.", "empty_sheet": {"cell": "C60N6", "unstrained_lattice_constant_A": 2.455, "faces_are_alike": true, "widest_straight_channel_radius_to_the_nuclei_A": 2.84, "buckling_A": 0.01, "cell_moment_muB": {"r²SCAN+rVV10": 0.0, "HSE06+rVV10": 0.0, "rev-vdW-DF2": 0.0, "RPBE": 0.0}, "work_function_of_the_upper_face_eV": 4.77, "about": "This is the lowest form that was found from starts near the plain cut. One whose atoms have hopped to other sites could be lower.", "largest_move_as_the_opening_relaxed_A": 0.07}, "free_atom_moment_muB": {"r²SCAN+rVV10": 5.0, "HSE06+rVV10": 5.0, "rev-vdW-DF2": 5.0, "RPBE": 5.0}, "outcome": "From above the atom relaxes as far as it does from below, so no barrier was found on the way in. What holds it back is the depth of its minimum. In r²SCAN+rVV10 the opening holds the atom 5.5 eV more tightly than the perfect sheet does, so getting away costs more than passing.", "energies": {"barrier_from_above_eV": {"r²SCAN+rVV10": 0.0}, "binding_energy_eV": {"r²SCAN+rVV10": 6.73, "HSE06+rVV10": 6.48, "rev-vdW-DF2": 7.09, "RPBE": 6.19}, "deepest_minimum_over_the_solid_metal_eV": {"r²SCAN+rVV10": 0.03}, "deepest_minimum_over_an_adatom_on_the_perfect_sheet_eV": {"r²SCAN+rVV10": -5.49, "HSE06+rVV10": -5.28, "rev-vdW-DF2": -5.62, "RPBE": -5.46}}, "agreement": {"binding_energy": "The 4 functionals span 0.90 eV (13% of r²SCAN+rVV10's value), and agree on the sign."}, "landing_from_above": {"height_A": -0.0, "nearest_neighbours_A": {"N": [2.21, 2.3]}, "guest_hirshfeld_moment_muB": 2.52, "guest_bader_charge_e": 1.52, "largest_move_of_a_sheet_atom_A": 0.1, "cell_moment_muB": {"r²SCAN+rVV10": 1.01, "HSE06+rVV10": 1.0, "rev-vdW-DF2": 1.01, "RPBE": 1.02}, "about_the_moments": "On the finer k-mesh r²SCAN+rVV10 gives the cell 1.42 μB, so these moments, and the splitting of any levels, come partly from the coarser one.", "work_function_of_the_upper_face_eV": 4.05}, "structures": {"about": "Cartesian positions in Å, from r²SCAN+rVV10, of the guest and of 24 of the sheet's atoms about its way.", "cell": [[14.728, 0.0, 0.0], [-7.364, 12.755, 0.0], [0.0, 0.0, 14.0]], "empty": ["C -1.16 3.50 0.00", "N 0.00 2.84 0.00", "C -1.22 4.94 0.00", "C 2.45 -2.76 0.00", "N 2.46 -1.42 0.00", "N 2.46 1.42 -0.01", "C 3.62 0.74 -0.01", "C 1.16 3.50 -0.01", "C 2.45 2.76 -0.01", "C 3.62 -0.74 -0.01", "C -3.67 -3.53 0.00", "C -4.89 -1.41 0.00", "C -4.89 1.41 0.00", "C -3.62 0.74 0.01", "C -1.22 -4.94 0.01", "C -2.45 -2.76 0.01", "C -1.16 -3.50 0.01", "C -3.62 -0.74 0.01", "N -2.46 -1.42 0.01", "N -2.46 1.42 0.00", "C -3.66 3.53 0.00", "C -2.45 2.76 0.00", "N 0.00 -2.84 0.00", "C 1.16 -3.50 0.00"], "landing_from_above": ["Nb -0.60 0.09 0.00", "C -1.19 3.48 0.00", "N -0.02 2.75 0.00", "C -1.22 4.92 0.00", "C 2.45 -2.76 0.00", "N 2.45 -1.41 -0.01", "N 2.44 1.40 -0.01", "C 3.61 0.73 -0.01", "C 1.16 3.46 0.00", "C 2.44 2.75 -0.01", "C 3.61 -0.74 -0.01", "C -3.65 -3.50 0.01", "C -4.88 -1.41 0.01", "C -4.89 1.41 0.01", "C -3.64 0.71 0.01", "C -1.22 -4.92 0.00", "C -2.42 -2.74 0.01", "C -1.18 -3.47 0.00", "C -3.64 -0.71 0.01", "N -2.40 -1.34 0.01", "N -2.41 1.36 0.01", "C -3.66 3.51 0.01", "C -2.43 2.76 0.01", "N -0.01 -2.77 0.00", "C 1.17 -3.47 0.00"]}, "run_times": ["relaxation with r²SCAN+rVV10 in our DFT code (2 atoms): 4 s on 8 vCPUs (AMD EPYC).", "starting structures, relaxed by the learned potential PET-MAD-S 1.6 (66 atoms): 56 s on 4 vCPUs (AMD EPYC).", "r²SCAN+rVV10 relaxations in our DFT code, with searches for lower electronic states, 8 runs (66 to 67 atoms): 69 to 645 s each on 16 vCPUs (AMD EPYC, Intel Xeon).", "a search for resting places and paths, by the learned potential PET-MAD-S 1.6 (67 atoms): 151 s on 8 vCPUs (AMD EPYC).", "single points in our DFT code, with searches for lower electronic states, by r²SCAN+rVV10, rev-vdW-DF2, RPBE, 3 runs (1 to 67 atoms): 135 to 321 s each on 16 vCPUs (AMD EPYC, Intel Xeon).", "HSE06+rVV10 single point in our DFT code, started from r²SCAN+rVV10's, with searches for lower electronic states (67 atoms): 692 s on 16 vCPUs (AMD EPYC).", "HSE06+rVV10 single point in our DFT code, started from r²SCAN+rVV10's, with searches for lower electronic states, 2 runs (1 to 66 atoms): 27 to 32 s each on one H200.", "r²SCAN+rVV10 relaxation of the solid metal in our DFT code (1 atoms): 13 s on 8 vCPUs (AMD EPYC)."]}